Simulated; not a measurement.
{"series": "A molecule breaks one of a surface atom's bonds (the etchant: Cl₂; the proton's relay: none; the surface: Si(100)-(2×1), with one Cl on each dimer atom; the site: 1; the atom's end groups at first: Cl; the atom's replaced neighbours: 1 Ge; the kind of bond: one to the solid; the earlier steps' gas: Cl₂)", "what_changes": "the number of earlier steps on that atom, and where an atom has unlike bonds the one that breaks", "about": "These values are gathered from the members' own records, and the series may have further members that aren't given here. A pair of members is compared in the methods that have both. The methods disagree on it if two put it in opposite orders, each by more than any stated margin, and it's otherwise too close to tell if one is within that margin. Signs are counted likewise. A percentage is null where the mean size is within the margin. Agreement between methods doesn't show that they're right.", "quantities": [{"quantity": "the adsorption energy, in eV", "methods_and_checks": [{"for": ["0, (*Ge)(*Si)(*SiCl)SiCl, bond to *SiCl (a dimer bond)"], "about": "Plane-wave PAW DFT on slabs in the DFT code, with no zero-point terms. A learned potential proposed the structures, r²SCAN+rVV10 converged them, and any other method is a single point on those. Where 17 saddles from the same search were set against experiments, mostly for small molecules on silicon and metals, r²SCAN+rVV10's energy from the gas was off by 0.38 eV on average (70% of their mean size), and too low in 16. Against seven measured activation energies of eliminations from silanes, halodisilanes and germanes in the gas, r²SCAN+rVV10 with zero-point terms was off by 0.18 eV on average (8%), and missed our mark on the changes between like reactions (0.28 eV off, or about 100% of their mean size). On those molecules ωB97M-V (7%) and CCSD(T) (5%) met our marks. The highest step of one atom's removal didn't predict the measured activation energies of eight whole etches of Si and SiO₂, and missed our mark. Three of those, all by halogens or their atoms, had a stage for which no path to a stable product was found, and the other five were off by 0.8 eV on average (about 80%). RPBE has no dispersion term, so can put a state that dispersion binds, as it does a large adsorbed molecule, far too high. The methods' agreement is therefore also counted without it."}, {"for": ["1, (*Ge)(*Si)SiCl₂, bond to *Ge (a back bond)"], "about": "Plane-wave PAW DFT on slabs in the DFT code, with no zero-point terms. A learned potential proposed the structures, r²SCAN+rVV10 converged them, and any other method is a single point on those. Where 17 saddles from the same search were set against experiments, mostly for small molecules on silicon and metals, r²SCAN+rVV10's energy from the gas was off by 0.38 eV on average (70% of their mean size), and too low in 16. Against seven measured activation energies of eliminations from silanes, halodisilanes and germanes in the gas, r²SCAN+rVV10 with zero-point terms was off by 0.18 eV on average (8%), and missed our mark on the changes between like reactions (0.28 eV off, or about 100% of their mean size). On those molecules ωB97M-V (7%) and CCSD(T) (5%) met our marks. The highest step of one atom's removal didn't predict the measured activation energies of eight whole etches of Si and SiO₂, and missed our mark. Three of those, all by halogens or their atoms, had a stage for which no path to a stable product was found, and the other five were off by 0.8 eV on average (about 80%). RPBE has no dispersion term, so can put a state that dispersion binds, as it does a large adsorbed molecule, far too high. The methods' agreement is therefore also counted without it. A value “on a cluster” is a hybrid's on the slab, corrected to the named method on a cluster that is cut from it, and so isn't independent of that hybrid's."}], "members": [{"member": "0, (*Ge)(*Si)(*SiCl)SiCl, bond to *SiCl (a dimer bond)", "note": "Its own record lists a doubt. A search for the etchant's first reaction there has a record of its own.", "r²SCAN+rVV10": -0.18, "HSE06-D3(BJ)": -0.19, "rev-vdW-DF2": -0.16, "RPBE": 0.13, "ωB97M-V": -0.17}, {"member": "1, (*Ge)(*Si)SiCl₂, bond to *Ge (a back bond)", "note": "Its own record lists a doubt. Its layer is crowded, and the value includes that strain or its relief.", "r²SCAN+rVV10": -0.22, "CCSD(T) on a cluster": -0.18, "HSE06-D3(BJ)": -0.2, "rev-vdW-DF2": -0.21, "RPBE": 0.11, "ωB97M-V": -0.17}], "agreement": {"margin": 0.03, "all methods but RPBE and CCSD(T) on a cluster": {"on_each_member's_sign": {"agree": 2, "disagree": 0}, "on_each_pair's_order": {"agree": 0, "disagree": 0, "too_close_to_tell": 1}}, "all methods": {"on_each_member's_sign": {"agree": 0, "disagree": 2}, "on_each_pair's_order": {"agree": 0, "disagree": 0, "too_close_to_tell": 1}}, "HSE06-D3(BJ) against r²SCAN+rVV10": {"on_each_member's_sign": {"agree": 2, "disagree": 0}, "on_each_pair's_order": {"agree": 0, "disagree": 0, "too_close_to_tell": 1}, "mean_difference": 0.005, "mean_absolute_difference_as_percent_of_the_mean_size": 7.5, "mean_absolute_difference_in_changes_between_members_as_percent_of_their_mean_size": 75.0}, "rev-vdW-DF2 against r²SCAN+rVV10": {"on_each_member's_sign": {"agree": 2, "disagree": 0}, "on_each_pair's_order": {"agree": 1, "disagree": 0}, "mean_difference": 0.015, "mean_absolute_difference_as_percent_of_the_mean_size": 7.5, "mean_absolute_difference_in_changes_between_members_as_percent_of_their_mean_size": 25.0}, "ωB97M-V against r²SCAN+rVV10": {"on_each_member's_sign": {"agree": 2, "disagree": 0}, "on_each_pair's_order": {"agree": 0, "disagree": 0, "too_close_to_tell": 1}, "mean_difference": 0.03, "mean_absolute_difference_as_percent_of_the_mean_size": 15.0, "mean_absolute_difference_in_changes_between_members_as_percent_of_their_mean_size": 100.0}, "RPBE against r²SCAN+rVV10": {"on_each_member's_sign": {"agree": 0, "disagree": 2}, "on_each_pair's_order": {"agree": 0, "disagree": 0, "too_close_to_tell": 1}, "mean_difference": 0.32, "mean_absolute_difference_as_percent_of_the_mean_size": 160.0, "mean_absolute_difference_in_changes_between_members_as_percent_of_their_mean_size": 50.0}}}, {"quantity": "the reaction energy, in eV", "methods_and_checks": [{"for": ["0, (*Ge)(*Si)(*SiCl)SiCl, bond to *SiCl (a dimer bond)", "2, (*Si)SiCl₃, bond to *Si (a back bond)"], "about": "Plane-wave PAW DFT on slabs in the DFT code, with no zero-point terms. A learned potential proposed the structures, r²SCAN+rVV10 converged them, and any other method is a single point on those. Where 17 saddles from the same search were set against experiments, mostly for small molecules on silicon and metals, r²SCAN+rVV10's energy from the gas was off by 0.38 eV on average (70% of their mean size), and too low in 16. Against seven measured activation energies of eliminations from silanes, halodisilanes and germanes in the gas, r²SCAN+rVV10 with zero-point terms was off by 0.18 eV on average (8%), and missed our mark on the changes between like reactions (0.28 eV off, or about 100% of their mean size). On those molecules ωB97M-V (7%) and CCSD(T) (5%) met our marks. The highest step of one atom's removal didn't predict the measured activation energies of eight whole etches of Si and SiO₂, and missed our mark. Three of those, all by halogens or their atoms, had a stage for which no path to a stable product was found, and the other five were off by 0.8 eV on average (about 80%). RPBE has no dispersion term, so can put a state that dispersion binds, as it does a large adsorbed molecule, far too high. The methods' agreement is therefore also counted without it."}, {"for": ["1, (*Ge)(*Si)SiCl₂, bond to *Ge (a back bond)"], "about": "Plane-wave PAW DFT on slabs in the DFT code, with no zero-point terms. A learned potential proposed the structures, r²SCAN+rVV10 converged them, and any other method is a single point on those. Where 17 saddles from the same search were set against experiments, mostly for small molecules on silicon and metals, r²SCAN+rVV10's energy from the gas was off by 0.38 eV on average (70% of their mean size), and too low in 16. Against seven measured activation energies of eliminations from silanes, halodisilanes and germanes in the gas, r²SCAN+rVV10 with zero-point terms was off by 0.18 eV on average (8%), and missed our mark on the changes between like reactions (0.28 eV off, or about 100% of their mean size). On those molecules ωB97M-V (7%) and CCSD(T) (5%) met our marks. The highest step of one atom's removal didn't predict the measured activation energies of eight whole etches of Si and SiO₂, and missed our mark. Three of those, all by halogens or their atoms, had a stage for which no path to a stable product was found, and the other five were off by 0.8 eV on average (about 80%). RPBE has no dispersion term, so can put a state that dispersion binds, as it does a large adsorbed molecule, far too high. The methods' agreement is therefore also counted without it. A value “on a cluster” is a hybrid's on the slab, corrected to the named method on a cluster that is cut from it, and so isn't independent of that hybrid's."}], "members": [{"member": "0, (*Ge)(*Si)(*SiCl)SiCl, bond to *SiCl (a dimer bond)", "note": "Its own record lists a doubt. A search for the etchant's first reaction there has a record of its own.", "r²SCAN+rVV10": -1.66, "HSE06-D3(BJ)": -1.58, "rev-vdW-DF2": -1.48, "RPBE": -0.01, "ωB97M-V": -1.85}, {"member": "1, (*Ge)(*Si)SiCl₂, bond to *Ge (a back bond)", "note": "Its own record lists a doubt. Its layer is crowded, and the value includes that strain or its relief.", "r²SCAN+rVV10": -2.46, "CCSD(T) on a cluster": -2.48, "HSE06-D3(BJ)": -2.34, "rev-vdW-DF2": -2.19, "RPBE": -1.11, "ωB97M-V": -2.62}, {"member": "2, (*Si)SiCl₃, bond to *Si (a back bond)", "note": "Its own record lists a doubt. A search for the etchant's first reaction there has a record of its own. Earlier steps left its group in a pit, and the value includes the relief of any strain there. Its layer is crowded, and the value includes that strain or its relief.", "r²SCAN+rVV10": -4.53, "HSE06-D3(BJ)": -4.2, "rev-vdW-DF2": -4.15, "RPBE": -5.31, "ωB97M-V": -4.28}], "agreement": {"margin": 0.03, "all methods but RPBE and CCSD(T) on a cluster": {"on_each_member's_sign": {"agree": 3, "disagree": 0}, "on_each_pair's_order": {"agree": 3, "disagree": 0}}, "all methods": {"on_each_member's_sign": {"agree": 2, "disagree": 0, "too_close_to_tell": 1}, "on_each_pair's_order": {"agree": 3, "disagree": 0}}, "HSE06-D3(BJ) against r²SCAN+rVV10": {"on_each_member's_sign": {"agree": 3, "disagree": 0}, "on_each_pair's_order": {"agree": 3, "disagree": 0}, "mean_difference": 0.177, "mean_absolute_difference_as_percent_of_the_mean_size": 6.1, "mean_absolute_difference_in_changes_between_members_as_percent_of_their_mean_size": 8.7}, "rev-vdW-DF2 against r²SCAN+rVV10": {"on_each_member's_sign": {"agree": 3, "disagree": 0}, "on_each_pair's_order": {"agree": 3, "disagree": 0}, "mean_difference": 0.277, "mean_absolute_difference_as_percent_of_the_mean_size": 9.6, "mean_absolute_difference_in_changes_between_members_as_percent_of_their_mean_size": 7.0}, "ωB97M-V against r²SCAN+rVV10": {"on_each_member's_sign": {"agree": 3, "disagree": 0}, "on_each_pair's_order": {"agree": 3, "disagree": 0}, "mean_difference": -0.0333, "mean_absolute_difference_as_percent_of_the_mean_size": 6.9, "mean_absolute_difference_in_changes_between_members_as_percent_of_their_mean_size": 15.3}, "RPBE against r²SCAN+rVV10": {"on_each_member's_sign": {"agree": 2, "disagree": 0, "too_close_to_tell": 1}, "on_each_pair's_order": {"agree": 3, "disagree": 0}, "mean_difference": 0.74, "mean_absolute_difference_as_percent_of_the_mean_size": 43.7, "mean_absolute_difference_in_changes_between_members_as_percent_of_their_mean_size": 84.7}}}]}